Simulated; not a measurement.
{"formula": "CaZrO3", "space_group": "I4/mcm", "property": "band gap under pressure", "method": {"name": "r²SCAN, from cells of slightly less and more volume with the shape and atoms relaxed, at 0 K", "program": "dft", "known_error": "In our tests of r²SCAN on nine mostly stiff crystals without moments, the gap's dE/d ln V was on average 1.0 eV from the measured one and its dE/dP 7 meV per GPa, though a soft crystal's error per GPa can be many times that."}, "notes": ["The remaining notes are on the crystal's structure and ground state.", "The gap in r²SCAN is typically 20 to 30% too narrow, by our tests."], "caution": "Some of these results are doubtful; see the notes after them.", "structure": {"cell": {"a": 5.657, "c": 8.238}, "sites": [["Ca", "4b", 0, 0.5, 0.25], ["Zr", "4c", 0, 0, 0], ["O", "4a", 0, 0, 0.25], ["O", "8h", 0.1736, 0.6736, 0]], "relaxed_in": "r²SCAN", "starting_structure": "a guess, made by putting other elements into a known structure and scaling its cell"}, "values": {"gap_slope_with_pressure_meV_per_GPa": 5.7, "gap_slope_with_log_volume_eV": -0.9, "least_direct_gap_slope_with_log_volume_eV": -1.06, "hydrostatic_bulk_modulus_GPa": 159}, "measured": ["Measured on CaZrO3 (GdFeO3-type perovskite, Pnma): bulk modulus 154 GPa (isothermal, from high-pressure compression).", "Measured on CaZrO3 (Pnma): bulk modulus 154 GPa."], "ground_state": {"method": "r²SCAN", "program": "dft", "energy_above_hull_meV_per_atom": 73, "band_gap_eV": 4.31, "magnetic_order": "none"}, "notes_on_the_results": {"notes": ["With 2% less and more volume (steps of 0.02 in ln V), and the shape and atoms relaxed, the pressure changes by +3.31 and −3.05 GPa, which is a bulk modulus of 159 GPa. Each 1% of volume changes a by 0.39% and c by 0.21%.", "The r²SCAN gap changes by +17 meV when squeezed and by −19 meV when stretched, so dE/d ln V is −0.90 eV and dE/dP is 5.7 meV per GPa.", "The least direct gap changes by +20 meV when squeezed and by −23 meV when stretched, so its dE/d ln V is −1.06 eV and its dE/dP is 6.7 meV per GPa.", "A small strain leads to a lower energy, so the structure may be unstable, and these results are for it with its symmetry kept.", "A slope of under 1 eV in the volume is within the method's error, so even its sign is unsure.", "The remaining notes are on the crystal's structure and ground state.", "The crystal lies 73 meV per atom above another structure of this formula, a measured one (COD 1532747) in space group Pnma."]}, "run_times": {"this_property": ["r²SCAN relaxation in a fixed cell, 5 runs (10 atoms, 7×7×7 k-mesh): from 3 s (1 step) to 8 s (3 steps) on 16 vCPUs, summing to 27 s.", "r²SCAN single point with band energies, 3 runs (10 atoms, 75 k-points, bands at 38 k-points): 9 s each on 4 vCPUs (Intel Xeon), summing to 27 s.", "Together these used 9.0 vCPU-minutes."]}}